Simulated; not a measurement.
{"formula": "LaIn", "space_group": "Pm-3m", "property": "plasma frequency and Fermi velocity", "method": {"name": "r²SCAN", "program": "The DFT code and BoltzTraP2 26.3.1", "known_error": "In our tests on 28 metals, its plasma frequencies missed the measured ones by 13% in the median and were mostly too high, most of all in the magnets Fe and FeSn, at 1.7 and 2.6 times the measured."}, "notes": ["BoltzTraP2 interpolated the bands from 140 irreducible k-points. The sums over the Fermi surface are at 300 K, without spin–orbit coupling. The plasma frequency is Drude's, unscreened. All electrons are taken to have one mean free path λ, which isn't calculated. Correlations that make electrons heavier are left out."], "values": {"plasma_frequency_eV": 3.18, "rms_fermi_velocity_1e5_m_per_s": 5.31, "resistivity_times_mean_free_path_1e-16_ohm_m2": 32.1}, "structure": {"cell": {"a": 3.957}, "sites": [["La", "1a", 0, 0, 0], ["In", "1b", 0.5, 0.5, 0.5]], "relaxed_in": "r²SCAN", "starting_structure": "a calculated one from the Materials Project"}, "ground_state": {"method": "r²SCAN", "program": "dft", "energy_above_hull_meV_per_atom": 0, "magnetic_order": "none"}, "run_times": {"this_property": ["r²SCAN single point with band energies, 3 runs (2 atoms, 686 k-points): from 2 s (bands at 60 k-points) to 5 s (bands at 140 k-points) on 4 vCPUs, summing to 11 s.", "BoltzTraP2, band interpolation and Boltzmann transport, 2 runs (2 atoms, 3 bands): 8 s (60 irreducible k-points) and 8 s (140 irreducible k-points) on 4 vCPUs (Intel Xeon).", "Together these used 1.8 vCPU-minutes."]}}